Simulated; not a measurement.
{"formula": "Mg2HfO4", "space_group": "C2/m", "property": "point defect", "of": {"defect": "N on O's site", "site": ["O", "4i", 0.4478, 0, 0.2057]}, "method": {"name": "HSE06 supercell at one k-point, with the atoms held where r²SCAN left them after a search in PBEsol, and corrected for its size", "program": "VASP 6.6.1, with our DFT code for the band gap and the permittivities, and pydefect 0.10.1 for the correction"}, "notes": ["Charges from +1 to −1 were calculated, in a supercell of 63 atoms whose images lie 9.8 Å apart. There, at one mean-value k-point, away from Γ, VASP relaxed eleven defect structures with PBEsol, and then, with r²SCAN, the best at each charge that the defect held. A relaxation stops, often at its first step in the second functional, once it is predicted to gain under 4 meV more in the first or 8 meV in the second, and that gain is counted. One that runs out of steps may have up to 50 meV left. The size correction (after Kumagai and Oba) uses a static permittivity of 5.6 to 19.1 by axis. Of two sites it is on the one that is lowest at a charge of −1, by 0.71 eV in PBEsol. Its other charges were started only there, and on another site its levels may differ.", "VASP then ran HSE06 on three of the defect's structures and on the perfect cell, with the atoms held. Those are the states that were stable in r²SCAN or might become so, and the hybrid hasn't tested any other charge. The valence-band top is the perfect cell's highest level, moved by r²SCAN's step from its k-point to the true top, and the gap of 5.5 eV is HSE06's by our DFT code. These values leave out spin–orbit coupling, which hardly changes the ground state's gap.", "Each charge's spin was chosen at a k-point that splits degenerate levels, and in PBEsol unless another came close there, so a higher one may be the true one. Only the nearest neighbours are listed, so longer bonds may be left out.", "The remaining notes are on the crystal's structure and ground state.", "The gap in r²SCAN is typically 20 to 30% too narrow, by our tests."], "caution": "Some of these results are doubtful; see the notes after them.", "structure": {"cell": {"a": 10.979, "b": 3.302, "c": 5.133, "beta": 106.39}, "sites": [["Mg", "4i", 0.3538, 0, 0.4777], ["Hf", "2a", 0, 0, 0], ["O", "4i", 0.1628, 0, 0.3217], ["O", "4i", 0.4478, 0, 0.2057]], "relaxed_in": "r²SCAN", "starting_structure": "a calculated one from the Alexandria database"}, "values": {"host_band_gap_eV": 5.49, "stable_charges": [1, 0, -1], "transition_levels": [{"charges": "+1/0", "above_valence_band_eV": 1.0, "below_conduction_band_eV": 4.48}, {"charges": "0/-1", "above_valence_band_eV": 2.33, "below_conduction_band_eV": 3.15}]}, "ground_state": {"method": "r²SCAN", "program": "our DFT code", "energy_above_hull_meV_per_atom": 90, "magnetic_order": "none"}, "notes_on_the_results": {"notes": ["As the Fermi level rises through the gap, the defect's charge goes from +1 to 0, then −1. (+1/0) lies 1.00 eV above the valence-band top and 4.48 eV below the conduction-band bottom. (0/−1) lies 2.33 eV above the valence-band top and 3.15 eV below the conduction-band bottom.", "Counting from the valence-band top, the study from r²SCAN's energies, in the same gap, has (+1/0) at 1.01 eV; (0/−1) at 2.36 eV.", "At a charge of −1, it has 2 Mg at 1.97 to 2.25 Å and 2 Hf at 2.03 Å, where O had 2 Mg at 1.96 to 2.32 Å and 2 Hf at 2.12 Å. At a charge of 0, with one unpaired electron and 76% of the atoms' spin on one N, it has 1 Mg at 2.01 Å and 2 Hf at 2.18 Å, where O had 2 Mg at 1.96 to 2.32 Å and 2 Hf at 2.12 Å (of which 1 Mg is now 2.53 Å away). At a charge of +1, with two unpaired electrons and 80% of the atoms' spin on one N, it has 1 Mg at 2.05 Å and 2 Hf at 2.33 to 2.39 Å, where O had 2 Mg at 1.96 to 2.32 Å and 2 Hf at 2.12 Å (of which 1 Mg is now 2.61 Å away).", "HSE06 often makes so wide a gap too narrow, by a few tenths of an eV or, in the widest, by over 2 eV, so levels may lie further from one edge or both than is given, and one just inside the true gap may be missed."], "on_the_method": {"known_error": "Only two deep acceptors' levels were checked, which were 0.06 and 0.13 eV deeper than measured."}}, "run_times": {"this_property": ["Our DFT code, r²SCAN single point (7 atoms, 120 k-points): 6 s on 4 vCPUs (AMD EPYC).", "Our DFT code, HSE06 single point with band energies (7 atoms, 72 k-points, bands at 1 k-point): 24 s on 16 vCPUs (AMD EPYC).", "Our DFT code, r²SCAN single point with band energies (7 atoms, 225 k-points, bands at 4 k-points): 8 s on 4 vCPUs (AMD EPYC).", "Our DFT code, r²SCAN DFPT Γ-point phonons, permittivity and Born charges with their ground state (7 atoms, 120 k-points, further k-points of its own for the field's response): 14 s on 16 vCPUs (AMD EPYC).", "pydefect, finite-size charge corrections, 12 runs: 2 to 4 s each on 4 vCPUs (AMD EPYC), summing to 31 s.", "Its runs, timed or not, include those on the perfect crystal, and the semilocal search for the defect's structures."]}}